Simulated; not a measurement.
{"step": "N2O* → NO* + N*", "covered_by": "(CH3)3CN*, 5 in the cell, or 2.9 a nm²", "face": "Mo(110)", "about": "Part of a network of reactions for the thermal atomic layer deposition of Mo on itself. The slab was cut from the crystal at rev-vdW-DF2's lattice (a = 3.149 Å), and is 6.7 Å thick, with its lowest 50% of atoms held. In rev-vdW-DF2's tests of this slab with Cl, CO and an adatom, a finer k-mesh than the energies' moved an energy of adsorption by up to 0.03 eV (1.5%), a wider cell (where the site was the same) by 0.02 eV (0.8%), and more held layers by 0.02 eV (0.9%), where the percentages are of those energies' mean size. ", "method": "Plane-wave PAW DFT in our DFT code. rev-vdW-DF2 made the structures and vibrations, from starts that learned potentials proposed, and r²SCAN+rVV10, optB88-vdW and RPBE are single points on those structures. optB88-vdW is close kin to rev-vdW-DF2, so their agreement shows little. RPBE has no dispersion, so it binds large fragments too weakly, to the slab and to each other. A star marks what is adsorbed. Energies are electronic, with no zero-point energy unless they say so. PET-MAD ran with D3 dispersion. The slab is Mo100, with its lowest 50 atoms held, in a cell of 1.75 nm² by 25 Å, with a dipole correction. Its k-mesh is 2×2 shifted for structures and 3×3 for energies, which are extrapolated from a Gaussian smearing of 0.2 eV. Each energy had a search for lower electronic states. rev-vdW-DF2's also tested for a magnet, and the other methods have spin only where it found one. In a bond or a structure the slab's atoms are marked (s) and the layer's (l), and z is from the slab's highest atom under the layer alone. Atoms count as bonded within 1.22 times the sum of their covalent radii plus 0.1 Å, and hollows of different stacking aren't told apart. Wavenumbers are with the slab held still, so by the reduced mass the stretch of a bond to one of its atoms is too low, by up to about half where that atom is much the lighter. The layer is held still too, so the stretch of a heavy atom's bond to one of its light atoms can be several times too low. The layer's copies are spectators, and whatever the equation names is added to them. Every structure has that same count, which stay whole on the slab but are arranged anew, and its energy is taken against the layer alone, as its own search arranged it, which needn't be the lowest way. What is added can squeeze the spectators into the rest of a small cell, which can cost more than on a wide face at this coverage. Only a metal atom that is added, bare or in a complex, may bond to spectators, and not if one of its ligands is their like. Any other bond to one counts as another species, and so as another step. Whether such a layer would form, or last at a process's temperature, isn't tested here. Each reactant and product is at its lowest found, in a cell of its own with the whole layer. But N2O* was sought by landing the free molecule, so a lower form may lie behind a barrier. A path may pass through such a form, and the values still count from the given one.", "the_layer_alone_in_rev-vdW-DF2": {"copies_by_their_bonds": {"N to 3 Mo": 5}}, "search": "The learned potential PET-MAD began 18 scans and 40 guesses with the bonds half made, tried tops in 64 further arrangements of the spectators, and refined the lowest. DFT tried 2 of its lowest paths, and a lower one may exist. Moves between sites, of the spectators too, are taken to be faster than the step.", "known_errors": ["Against 15 barriers of small molecules on Ru, Rh, Ir and NiAl, derived from measurements (three are those of functionals that match molecular beams, one of them RPBE), the mean absolute error was 0.41 eV (46% of the mean size) in rev-vdW-DF2, 0.50 (55%) in r²SCAN+rVV10, 0.35 (39%) in optB88-vdW and 0.16 (18%) in RPBE. On average rev-vdW-DF2 put the 7 from the gas 0.56 eV (77%) too low, the 5 splittings on the surface 0.29 eV (31%) too low and the 3 recombinations 0.28 eV (22%) too high. In rev-vdW-DF2, 29 differences between them of over 0.2 eV (0.87 on average) were 58% off, and 86% had the right sign. So rev-vdW-DF2 missed our pass mark (0.2 eV and 25%, with differences under 50% off and 85% right in sign). RPBE met it. Trends between faces are barely tested. No measured case had a halogen, a precursor or a large ligand, or was on Mo or a silicide.", "That check is of clean faces. Among spectators only two values were checked, water's binding among O on Ru and CO's barrier to burning among O on Rh (with 0.44 of a layer, against the measured 0.5), and the mean absolute error was 0.18 eV (20% of the mean size) in rev-vdW-DF2, 0.33 (37%) in r²SCAN+rVV10, 0.18 (21%) in optB88-vdW and 0.27 (30%) in RPBE. These are too few for a pass.", "A lower arrangement may exist. A fragment that is no step's reactant has seldom had such a start.", "Of 161 random states and tops on covered faces, a search twice as long from another seed found one lower by over 0.1 eV for 29 (18%), by 1.12 eV at most, and only a higher one for 25. It found one for 1 of the 2 that had none.", "In 14 random cases with no spin in the narrower cells, VASP's r²SCAN+rVV10 gave the saddles' heights over their two ends within 0.008 eV of this program's on average (1.0% of their mean size), and 0.04 eV at worst."], "outcome": "The top is a saddle that was converged on DFT's forces, with a negative curvature along its mode. DFT relaxations from its two sides gave the structures before and after it. Those could stop at 0.05 eV/Å, so either may be a shelf and no true minimum.", "top_above_the_reactants_eV": {"covered": {"rev-vdW-DF2": 0.02, "r²SCAN+rVV10": 0.04, "optB88-vdW": 0.02, "RPBE": 0.02, "range": "0.02 eV, of values near zero (0.02 eV without RPBE)"}}, "top_above_the_free_molecule_eV": {"covered": {"rev-vdW-DF2": -2.38, "r²SCAN+rVV10": -2.57, "optB88-vdW": -2.41, "RPBE": -1.21, "range": "1.36 eV, 63% of their mean size (0.19 eV without RPBE)", "signs": "agree"}}, "top_above_the_products_eV": {"covered": {"rev-vdW-DF2": 2.62, "r²SCAN+rVV10": 2.86, "optB88-vdW": 2.66, "RPBE": 2.35, "range": "0.51 eV, 19% of their mean size (0.24 eV without RPBE)"}}, "reaction_energy_eV": {"covered": {"rev-vdW-DF2": -2.59, "r²SCAN+rVV10": -2.82, "optB88-vdW": -2.64, "RPBE": -2.33, "range": "0.49 eV, 19% of their mean size (0.23 eV without RPBE)", "signs": "agree"}}, "entrance": "PET-MAD pressed the molecule through the layer onto the slab and lifted it off in several ways, and DFT relaxed only the highest point of the lowest one or two, with the height of its centre held and springs that keep its bonds from stretching far, which can raise it. A point whose layer then moved by over 0.8 Å is passed over, so the easiest way in may be lower. It lay 2.3 Å from the slab, and at -0.16 eV against the free molecule in rev-vdW-DF2. So no clear barrier over the gas was seen, but the potential may hide one further in.", "rates": {"about": "By transition-state theory, at kT/h over the highest in free energy of the top and the two sides, with no tunnelling, diffusion or count of equivalent paths. Where two fragments meet, a constant is per site, and is to be multiplied by both coverages. The adsorbate's atoms vibrate harmonically on a rigid slab, with imaginary modes and those under 50 cm⁻¹ raised to that, which understates the entropy of what is loosely bound. They leave out the layer's own vibrations and the entropy of its arrangements.", "°C": [200, 300, 400], "forward": {"rev-vdW-DF2_zero_point_change_to_the_top_eV": -0.03, "rev-vdW-DF2_prefactor_over_the_top_at_300_°C_per_s": "7.6e+12", "log10_rate_constant_per_s": {"rev-vdW-DF2": [12.9, 12.9, 12.9], "r²SCAN+rVV10": [12.7, 12.8, 12.8], "optB88-vdW": [13.0, 13.0, 13.0], "RPBE": [12.9, 12.9, 13.0], "range": [0.3, 0.2, 0.2], "range_without_RPBE": [0.3, 0.2, 0.2]}}, "backward": {"rev-vdW-DF2_zero_point_change_to_the_top_eV": 0.0, "rev-vdW-DF2_prefactor_over_the_top_at_300_°C_per_s": "1.8e+13", "log10_rate_constant_per_s": {"rev-vdW-DF2": [-14.7, -9.8, -6.3], "r²SCAN+rVV10": [-17.3, -11.9, -8.2], "optB88-vdW": [-15.1, -10.2, -6.7], "RPBE": [-11.9, -7.5, -4.4], "range": [5.4, 4.4, 3.8], "range_without_RPBE": [2.6, 2.1, 1.9]}}, "from_the_gas": {"about": "Of an ideal gas that is trapped at every collision, and then either leaves or takes this step, on 15 sites a nm². It assumes a free way to where the path begins, which may be a ready hole in the layer, so the real chance may be orders of magnitude lower.", "collisions_per_site_and_s_at_10_Pa": [12000.0, 11000.0, 10000.0], "log10_chance_per_collision_if_the_way_in_is_free": {"rev-vdW-DF2": [0.0, 0.0, 0.0], "r²SCAN+rVV10": [0.0, 0.0, 0.0], "optB88-vdW": [0.0, 0.0, 0.0], "RPBE": [0.0, 0.0, 0.0], "range": [0.0, 0.0, 0.0], "range_without_RPBE": [0.0, 0.0, 0.0]}}}, "in_rev-vdW-DF2": {"apart": {"N2O*": "N to 3 Mo (×2)", "N*": "N to 3 Mo", "NO*": "N to 3 Mo; O to 2 Mo"}, "along_the_path": {"before": {"eV_against_the_top_on_the_structures_mesh": -0.01, "parting_N1–N2_Å": 1.48, "bonded": "N to 3 Mo (×2)"}, "top": {"eV_against_the_top_on_the_structures_mesh": 0.0, "parting_N1–N2_Å": 1.59, "bonded": "N to 3 Mo (×2)"}, "after": {"eV_against_the_top_on_the_structures_mesh": -1.58, "parting_N1–N2_Å": 2.84, "bonded": "N to 3 Mo (×2)"}}, "at_the_top": {"bonds_to_the_slab_Å": {"N1–Mo(s)": [2.04, 2.08, 2.1], "N2–Mo(s)": [2.13, 2.36, 2.64]}, "own_bonds_Å": {"N1–N2": 1.59, "N2–O3": 1.24}, "bader_charge_e": -1.55, "bader_charges_e": {"N1": -0.96, "N2": -0.1, "O3": -0.5}, "work_function_eV": {"the_layer_alone": 3.5, "with_it": 3.7}, "wavenumbers_cm-1": "205i 83 215 261 380 417 428 628 1326", "to_the_nearest_spectators_Å": ["O3–H(l) 2.32", "N1–H(l) 2.81", "N2–H(l) 3.01"], "structure_Å": "N1 0.00 0.00 1.10; N2 -1.06 1.05 1.65; O3 -1.01 1.28 2.86; Mo(s) -1.39 -0.93 -0.07; Mo(s) 1.43 -0.97 -0.08; Mo(s) 0.44 1.67 -0.07; Mo(s) -2.35 1.67 0.07; H(l) -3.27 1.34 3.41; H(l) 2.19 0.49 2.80; H(l) -3.43 -0.52 2.61"}}, "notes": ["Some of the clean face's values are from a cell of another width.", "The clean face's top is no saddle."], "doubts": ["Some of these results are doubtful; see the notes after them."], "notes_on_the_results": {"doubts": ["In rev-vdW-DF2 3 of 5 starts of N2O* didn't stay as they were. The lowest of those became N2* + O*, 2.66 eV below the given state, which may be short-lived.", "On PET-MAD 14 of 56 starts of N2O* broke up, so it may split where it reaches the slab, as most of those starts put it in a ready hole in the layer. Its state is only the lowest that stayed whole."]}, "run_times": ["a search for a fragment's layers with the learned potential PET-MAD (226 atoms): 4,236 s on 16 vCPUs (AMD EPYC).", "anneals by molecular dynamics, and relaxations with a learned potential, and not DFT (170 atoms): 142 s on one shared H100.", "relaxations with a learned potential, and not DFT (170 atoms): 2 s on one shared H100.", "rev-vdW-DF2 relaxation of a slab in our DFT code, 4 runs (170 atoms): 277 to 563 s each on 16 vCPUs (AMD EPYC).", "a run of our DFT code that needed more memory, 2 runs (170 to 173 atoms): 297 to 641 s each on 16 vCPUs (AMD EPYC, Intel Xeon).", "rev-vdW-DF2 single point on a slab in our DFT code, with a search for lower electronic states, 2 runs (170 to 173 atoms): 294 to 303 s each on 32 vCPUs (AMD EPYC).", "a search for a fragment's poses with the learned potential PET-MAD (103 atoms): 1,418 s on 16 vCPUs (Intel Xeon).", "a search for a step's saddles with the learned potential PET-MAD, 2 runs (103 to 173 atoms): 1,305 to 1,982 s each on 16 vCPUs (AMD EPYC).", "a search for a fragment's poses among spectators with the learned potential PET-MAD (173 atoms): 1,914 s on 16 vCPUs (AMD EPYC).", "rev-vdW-DF2 search for a saddle and its ends in our DFT code, with the learned potential PET-MAD choosing the steps (173 atoms): 2,373 s on 16 vCPUs (AMD EPYC).", "r²SCAN+rVV10 single point on a slab in our DFT code, with a search for lower electronic states, 2 runs (170 to 173 atoms): 345 to 415 s each on 16 vCPUs (AMD EPYC).", "optB88-vdW single point on a slab in our DFT code, with a search for lower electronic states, 2 runs (170 to 173 atoms): 108 to 144 s each on 16 vCPUs (AMD EPYC).", "RPBE single point on a slab in our DFT code, with a search for lower electronic states, 2 runs (170 to 173 atoms): 87 to 95 s each on 16 vCPUs (AMD EPYC).", "rev-vdW-DF2 single point on a slab in our DFT code, with a search for lower electronic states (170 atoms): 82 s on 16 vCPUs (AMD EPYC).", "rev-vdW-DF2 force constants of an adsorbate by finite differences in our DFT code (173 atoms): 2,423 s on 16 vCPUs (Intel Xeon)."]}